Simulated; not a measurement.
{"formula": "BaAu2SnS4", "space_group": "C222_1", "property": "point defect", "of": {"defect": "N on S's site", "site": ["S", "8c", 0.2152, 0.3222, 0.0055]}, "method": {"name": "HSE06 supercell at one k-point, with the atoms held where r²SCAN+rVV10 left them after a search in PBEsol, and corrected for its size", "program": "VASP 6.6.1, with our DFT code for the band gap and the permittivities, and pydefect 0.10.1 for the correction", "known_error": "Only two deep acceptors' levels were checked, which were 0.06 and 0.13 eV deeper than measured; it binds localised holes less deeply than our study in r²SCAN, by up to 2 eV in the widest gaps."}, "notes": ["Charges from +1 to −1 were calculated, in a supercell of 48 atoms whose images lie 11.0 Å apart. There, at one mean-value k-point, away from Γ, VASP relaxed eleven defect structures with PBEsol, and then, with r²SCAN+rVV10, the best at each charge that the defect held. A relaxation stops, often at its first step in the second functional, once it is predicted to gain under 4 meV more in the first or 8 meV in the second, and that gain is counted. One that runs out of steps may have up to 50 meV left. The size correction (after Kumagai and Oba) uses a static permittivity of 9.9 to 13.0 by axis. Of two sites it is on the one that is lowest at a charge of −1, by 0.10 eV in PBEsol. Its other charges were started only there, and on another site its levels may differ.", "Only the nearest neighbours are listed, so longer bonds may be left out."], "caution": "The crystal's structure or ground state is in some doubt; see the notes after the results.", "structure": {"cell": {"a": 6.709, "b": 10.991, "c": 10.955}, "sites": [["Ba", "4b", 0, 0.2201, 0.25], ["Au", "8c", 0.003, 0.0932, 0.5971], ["Sn", "4a", 0.499, 0, 0], ["S", "8c", 0.2152, 0.3222, 0.0055], ["S", "8c", 0.2137, 0.4885, 0.3202]], "relaxed_in": "r²SCAN+rVV10", "starting_structure": "a calculated one from the Open Quantum Materials Database"}, "values": {"host_band_gap_eV": 1.48, "stable_charges": [0, -1], "further_charges_may_be_stable": true, "transition_levels": [{"charges": "0/-1", "above_valence_band_eV": 0.23, "below_conduction_band_eV": 1.24}]}, "ground_state": {"method": "r²SCAN+rVV10", "program": "our DFT code", "energy_above_hull_meV_per_atom": 0, "magnetic_order": "none"}, "notes_on_the_results": {"notes": ["VASP then ran HSE06 on three of the defect's structures and on the perfect cell, with the atoms held. Those are the states that were stable in r²SCAN or might become so, and the hybrid hasn't tested any other charge. The valence-band top is the perfect cell's highest level, moved by r²SCAN's step from its k-point to the true top, and the gap of 1.5 eV is HSE06's by our DFT code. These values leave out spin–orbit coupling, which narrows the ground state's gap by 0.08 eV.", "As the Fermi level rises through the gap, the defect's charge goes from 0 to −1. (0/−1) lies 0.23 eV above the valence-band top and 1.24 eV below the conduction-band bottom. No positive state was found to be stable in the gap (but no starting structure put a second hole into the first one's distortion).", "Counting from the valence-band top, the study from r²SCAN+rVV10's energies, in the same gap, has (0/−1) at 0.25 eV. That study's energy at a charge of 0 isn't plain r²SCAN's, whose self-interaction tends to spread a carrier. The trapped hole's energy is taken from its orbital, as calculated in the same structure without that carrier.", "At a charge of −1, it has 1 Sn at 2.03 Å, 2 Au at 2.07 to 3.23 Å and 2 Ba at 2.85 to 2.89 Å, where S had 2 Au at 2.33 to 3.12 Å, 1 Sn at 2.43 Å and 1 Ba at 3.24 Å. At a charge of 0, with one unpaired electron and 62% of the atoms' spin on one N, it has 2 Au at 2.01 to 3.28 Å, 1 Sn at 2.05 Å and 2 Ba at 2.94 to 3.43 Å, where S had 2 Au at 2.33 to 3.12 Å, 1 Sn at 2.43 Å and 1 Ba at 3.24 Å, and lies 0.4 Å off the site.", "The remaining notes are on the crystal's structure and ground state.", "At its size, the gap in r²SCAN+rVV10 is typically 20 to 40% too narrow, by our tests, and can be under half the real one."]}, "run_times": {"this_property": ["Our DFT code, r²SCAN single point, 2 runs (16 atoms): 16 s (32 k-points) and 35 s (108 k-points) on 4 vCPUs (AMD EPYC).", "Our DFT code, r²SCAN single point with band energies (16 atoms, 32 k-points, bands at 54 k-points): 18 s on 16 vCPUs (AMD EPYC).", "Our DFT code, r²SCAN single point with band energies, 2 runs (16 atoms): 30 s (63 k-points, bands at 4 k-points) and 47 s (32 k-points, bands at 8 k-points) on 4 vCPUs.", "Our DFT code, HSE06 single point with band energies (16 atoms, 63 k-points, bands at 1 k-point): 1.9 min on 32 vCPUs (AMD EPYC).", "Our DFT code, r²SCAN DFPT Γ-point phonons, permittivity and Born charges with their ground state (16 atoms, 75 k-points, further k-points of its own for the field's response): 2.8 min on 16 vCPUs (AMD EPYC).", "pydefect, finite-size charge corrections, 15 runs: 2 to 4 s each on 4 vCPUs, summing to 41 s.", "Its runs, timed or not, include those on the perfect crystal, and the semilocal search for the defect's structures."]}}